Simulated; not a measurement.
{"property": "adsorption energy", "adsorbate": "N2", "adsorbate_name": "nitrogen", "adsorbate_formula": "N2", "surface": "bare Cu(100)", "series": ["Adsorption of light diatomic gases on bare Cu(100), changing the molecule"], "definition": "The energy of the slab with one adsorbate, less those of the relaxed clean slab and the free adsorbate, so that a negative one means binding. It has no zero-point, thermal or spin–orbit term.", "method": "Plane-wave PAW DFT, with a dipole correction and Gaussian smearing of 0.2 eV, extrapolated to none. r²SCAN+rVV10 relaxed the slabs at a cutoff of 570 eV with a shifted 2×2 mesh, and their energies are single points with a shifted 4×4 mesh. rev-vdW-DF2, vdW-DF2 and RPBE each relaxed the lowest structure and its references again, with no search of its own (so a looser form may be lower in it) and with the slab scaled to its own lattice, at 510 eV (570 for vdW-DF2). The free adsorbate is in a box, at Γ with 0.01 eV of smearing. The DFT code's cutoffs are the middle of a smooth edge, and its single points have its search for lower electronic states. The slab's runs have no spin.", "slab": "The slab was cut from the bulk crystal, with 4 atomic layers. The lowest 2 are held at the bulk's places. Its cell has 64 Cu, and one adsorbate on one side, which is 0.99 per nm².", "search": "The learned potential PET-MAD with D3 and another learned potential proposed poses from 208 starts and 24 further moves. DFT took a few steps in 10 trials, and went on to relax 4. The search was for the whole molecule, and didn't look for its reactions, whose products may lie much lower. Starts were put in contact, so a barrier may lie between the gas and a structure here.", "known_errors": "Against 16 measured energies of NH₃ and small organic molecules on Cu, Ag, Au and Pt, r²SCAN+rVV10 failed our check. It missed them by 0.22 eV on average (31% of their mean), always binding too strongly, and changes between like cases by 0.22 eV (42%). The other methods' errors in the energies were 11% in rev-vdW-DF2, 34% in vdW-DF2 and 55% in RPBE (4 cases). Against the RPA on its own structures, on Cu, Ru, Mo and TiN, r²SCAN+rVV10 bound molecules more strongly by 0.42 eV on average (44%, in 38 cases), and atoms and radicals by 0.45 eV (12%, in 17). rev-vdW-DF2 did so by 21% and 13%. In 70 random cases, two searches that were at least as thorough as this one differed by over 0.05 eV in five (by up to 1.2 eV, or about 50%), and in a sixth only one of them found a minimum with the molecule whole. So a lower structure is missed in a few per cent or more. In 25 cases, 1.3 to 2 times the area moved the energy by 0.02 eV on average (1%), and 0.19 at most. On ten metallic faces two more held layers moved CO's and O's energies by 0.06 eV on average (2%), and by 0.13 at most.", "adsorption_energy_eV": {"r²SCAN+rVV10": -0.27, "rev-vdW-DF2": -0.15, "vdW-DF2": -0.09, "RPBE": 0.15}, "agreement": "The functionals disagree on the sign, which is negative only in r²SCAN+rVV10, rev-vdW-DF2 and vdW-DF2. They span 0.42 eV, or 156% of r²SCAN+rVV10's value.", "in_r²SCAN+rVV10": {"geometry": {"about": "A bond here is a distance within 0.4 Å of the sum of two covalent radii, or 0.3 Å with H.", "binding": "1 of its N is bonded to 1 Cu of the surface.", "bonds_to_the_surface": {"adsorbate N to surface Cu": {"ang": [1.96], "bond_index_ICOBI": [0.22]}}, "height_of_its_lowest_N_over_the_outermost_Cu_ang": 2.1, "its_most_changed_bonds_free_and_adsorbed_ang": {"N–N": [[1.092, 1.101]]}, "largest_move_in_the_slab_but_for_H_ang": {"Cu": 0.14}, "shortest_distance_to_its_periodic_images_ang": 10.07}, "parts_of_the_energy_eV": {"straining_the_slab": 0.05, "straining_the_adsorbate": 0.01, "joining_the_two_in_those_shapes": -0.33}, "rVV10's_term_within_the_whole_eV": -0.13, "bader_charges_e": {"net_on_the_adsorbate's_atoms": -0.13, "at_its_closest_bonds_before_and_after": {"adsorbate N": [0.0, -0.21], "surface Cu": [-0.02, 0.2]}}, "dipole_of_the_free_adsorbate_debye": 0.0, "work_function_clean_and_covered_eV": [4.66, 4.51], "d_band_centre_of_the_clean_site_from_the_fermi_level_eV": {"Cu": -2.5}, "vibrations": {"about": "Harmonic and unscaled. The slab is fixed but for atoms bonded to the adsorbate (unless 6.5 or more times as heavy as their partner), so some modes are partly the slab's. The zero-point change is with all of it fixed. The adsorbed list has only modes with over 12% of their kinetic energy on the adsorbate. Modes against the surface are rough, and those under 100 cm⁻¹ aren't listed.", "free_per_cm": [2430], "adsorbed_per_cm": [2293, 238, 199, 199, 119], "change_of_zero_point_energy_on_adsorption_eV": 0.03}, "other_relaxed_structures": [{"binding": "No atom of it is within bonding distance of the surface, and it has no ordinary hydrogen bond.", "energy_from_the_same_zero_eV": -0.12}], "structure": {"about": "In Å, from the slab's nearest atom, with z along the outward normal.", "cell_ang": [[10.07, 0.0, 0.0], [0.0, 10.07, 0.0], [0.0, 0.0, 22.0]], "adsorbate": ["N 0.00 0.00 1.96", "N 0.00 0.00 3.06"], "nearest_atoms_of_the_slab": ["Cu 0.00 0.00 0.00", "Cu 2.55 0.00 -0.15", "Cu 0.00 2.55 -0.15", "Cu 0.00 -2.55 -0.15", "Cu -2.56 0.00 -0.15", "Cu 2.52 2.52 -0.15", "Cu 2.52 -2.52 -0.15", "Cu -2.52 2.52 -0.15", "Cu -2.52 -2.52 -0.15", "Cu 1.24 1.24 -1.85"]}}, "as_the_other_functionals_relaxed_it": {"rev-vdW-DF2": {"lattice_longer_by_percent": 1.3, "bond_from_its_N_to_Cu_ang": 1.98}, "vdW-DF2": {"lattice_longer_by_percent": 5.4, "binding": "No atom of it is within bonding distance of the surface, and it has no ordinary hydrogen bond.", "distance_from_its_N_to_Cu_ang": 3.42}, "RPBE": {"lattice_longer_by_percent": 3.2, "bond_from_its_N_to_Cu_ang": 2.07}}, "orbital_levels_from_the_vacuum_eV": {"about": "An empty level within 1.2 eV of the vacuum is left out.", "r²SCAN+rVV10": {"free_adsorbate": {"highest_filled": -10.7, "lowest_empty": -1.54}}}, "runs_below": "They are those on the slab with its adsorbate, and any that ran out of memory. The references' had like inputs, and are left out with their warnings. The first steps were stopped after six on purpose, which the DFT code can call a failure.", "run_times": ["relaxations with a learned potential, and not DFT (66 atoms): 13 s on one shared H100.", "search for poses with the learned potential PET-MAD-S 1.6.0 and D3 (66 atoms): 432 s on 16 vCPUs (Intel Xeon).", "r²SCAN+rVV10 first steps from several poses in the DFT code, 3 runs (66 atoms): 492 to 902 s each on 8 vCPUs (Intel Xeon).", "r²SCAN+rVV10 relaxation, 3 runs (66 atoms): 89 to 182 s each on 8 vCPUs (Intel Xeon).", "r²SCAN+rVV10 forces at displaced structures, for vibrations, in the DFT code (66 atoms): 963 s on 8 vCPUs (Intel Xeon).", "r²SCAN+rVV10 single point, 2 runs (66 atoms): 165 to 384 s each on 16 vCPUs (AMD EPYC).", "rev-vdW-DF2 relaxation (66 atoms): 120 s on 8 vCPUs (AMD EPYC).", "rev-vdW-DF2 single point (66 atoms): 68 s on 16 vCPUs (AMD EPYC).", "vdW-DF2 relaxation (66 atoms): 644 s on 8 vCPUs (Intel Xeon).", "vdW-DF2 single point (66 atoms): 193 s on 16 vCPUs (Intel Xeon).", "RPBE relaxation (66 atoms): 149 s on 8 vCPUs (AMD EPYC).", "RPBE single point (66 atoms): 60 s on 16 vCPUs (AMD EPYC)."]}